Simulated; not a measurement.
{"formula": "Ag2AuSn2", "space_group": "P-1", "property": "plasma frequency and Fermi velocity", "method": {"name": "r²SCAN", "program": "The DFT code and BoltzTraP2 26.3.1", "known_error": "In our tests on 28 metals, its plasma frequencies missed the measured ones by 13% in the median and were mostly too high, most of all in the magnets Fe and FeSn, at 1.7 and 2.6 times the measured."}, "notes": ["BoltzTraP2 interpolated the bands from 2774 irreducible k-points. The sums over the Fermi surface are at 300 K, without spin–orbit coupling. The plasma frequency is Drude's, unscreened. All electrons are taken to have one mean free path λ, which isn't calculated. Correlations that make electrons heavier are left out.", "The remaining notes are on the crystal's structure and ground state.", "The crystal's structure is within 0.1 Å of space group C2/m.", "r²SCAN puts grey tin, the reference for Sn, about 0.1 eV per atom too far below white tin, the metal (against the real difference in Mehl et al., arXiv:2010.07168). So a metal's formation energy can be about 0.1 eV too high for each Sn atom, as our fit to measured intermetallics also finds, with a wide scatter. That changes its energy above the hull only where elemental Sn is a competing phase."], "values": {"plasma_frequency_eV": 6.29, "rms_fermi_velocity_1e5_m_per_s": 10.4, "resistivity_times_mean_free_path_1e-16_ohm_m2": 13.5, "lowest_plasma_frequency_eV": 5.36, "highest_plasma_frequency_eV": 6.81, "resistivity_times_mean_free_path_along_best_axis_1e-16_ohm_m2": 11.5, "resistivity_times_mean_free_path_along_worst_axis_1e-16_ohm_m2": 17.6}, "structure": {"cell": {"a": 4.212, "b": 5.171, "c": 5.62, "alpha": 82.17, "beta": 89.79, "gamma": 65.89}, "sites": [["Ag", "2i", 0.2996, 0.3999, 0.1782], ["Au", "1a", 0, 0, 0], ["Sn", "2i", 0.392, 0.2187, 0.6844]], "relaxed_in": "r²SCAN", "starting_structure": "a calculated one from the Alexandria database"}, "ground_state": {"method": "r²SCAN", "program": "dft", "energy_above_hull_meV_per_atom": 79, "magnetic_order": "none"}, "notes_on_the_results": {"notes": ["The plasma frequency is 6.81 eV at 7° from a, 6.60 at 14° from [1−1−1] and 5.36 at 25° from the normal to the ac plane, with a root mean square of 6.29. On their own k-mesh, these sums have 0.31 states per eV and atom at the Fermi level.", "The resistivity times λ is 11.5 × 10⁻¹⁶ Ω m² at 2° from a, 12.7 at 16° from [1−1−1] and 17.6 at 25° from [1−11], with a harmonic mean of 13.5."]}, "run_times": {"this_property": ["r²SCAN single point with band energies, 6 runs (5 atoms, 448 k-points): from 9 s (bands at 361 k-points) to 17 s (bands at 1,387 k-points) on 16 vCPUs (AMD EPYC), summing to 74 s.", "BoltzTraP2, band interpolation and Boltzmann transport, 3 runs (5 atoms): from 7 s (3 bands, 361 irreducible k-points) to 44 s (4 bands, 2,774 irreducible k-points) on 4 vCPUs (AMD EPYC), summing to 60 s.", "Together these used 24 vCPU-minutes."]}}